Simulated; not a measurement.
{"formula": "Sr2MgAg4Sn3", "space_group": "P-4m2", "property": "relaxed structure and formation energy", "method": {"name": "r²SCAN", "program": "dft", "known_error": "On alloys and other crystals with few anions or none in our tests, it missed measured formation enthalpies by 0.05 eV per atom and volumes by 1.5% on average. Its competing phases and elements may have used any of our builds. Put on one zero, their energies agreed within 0.13 meV per atom in nine of ten, but about one magnetic run in fifty ended in another state."}, "notes": ["A learned potential took the relaxation's first steps, and DFT finished it. No distortion of lower symmetry was looked for, except any that an order of spins or orbitals brings, so the crystal may be unstable against one.", "The values with spin–orbit coupling rest on a further run, with no atom moved. All the others leave it out.", "The hull is built from a list of measured and predicted phases of these elements, in the same method. Most of those were relaxed by a learned potential and then loosely by DFT, which in a few left the potential's cell as it was.", "In our tests the cohesive energies of 22 transition metals missed by 0.4 eV per atom on average, and a compound carries its elements' errors in proportion.", "The states at the Fermi level are averaged over about 0.1 eV.", "A label such as Ag1 counts that element's sites, in the structure's order.", "The formation energy is relative to fcc Sr (ferromagnetic in r²SCAN, unlike the real metal; the moments lower that metal by about 8 meV per Sr atom), hcp Mg, fcc Ag and grey Sn.", "Our list of phases has no other structure of this formula, so none was compared.", "r²SCAN puts grey tin, the reference for Sn, about 0.1 eV per atom too far below white tin, the metal (against the real difference in Mehl et al., arXiv:2010.07168). So a metal's formation energy can be about 0.1 eV too high for each Sn atom, as our fit to measured intermetallics also finds, with a wide scatter. That changes its energy above the hull only where elemental Sn is a competing phase."], "values": {"formation_energy_eV_per_atom": -0.37, "energy_above_hull_meV_per_atom": 42, "cohesive_energy_eV_per_atom": 3.03, "band_gap_eV": 0.0, "states_at_fermi_level_per_eV_per_atom": 0.44, "unenhanced_sommerfeld_coefficient_mJ_per_K2_per_mol_of_atoms": 1.03, "density_g_per_cm3": 6.52, "volume_Å3_per_atom": 25.14, "magnetic_order": "none", "formation_energy_with_spin_orbit_eV_per_atom": -0.371, "band_gap_with_spin_orbit_eV": 0.0, "states_at_fermi_level_with_spin_orbit_per_eV_per_atom": 0.44, "dimensions_of_bonding": 3, "is_polar": false, "nearest_neighbours_Å": {"Ag–Sn": 2.71, "Mg–Ag": 2.79, "Sr–Sn": 3.51}, "neighbours": {"Sr": "6 Sn (4 at 3.51 and 2 at 3.82 Å), 8 Ag (4 at 3.61 and 4 at 3.62 Å) and 2 Mg at 3.82 Å [1 more Sn at 4.31 Å]", "Mg": "4 Ag at 2.79 Å, 4 Sn at 3.29 Å and 4 Sr at 3.82 Å [distorted cuboctahedron]", "Ag1 and Ag2": "4 Sn at 2.80 Å, 4 Ag at 3.29 Å and 4 Sr at 3.61 Å", "Ag3": "3 Sn (1 at 2.71 and 2 at 2.79 Å), 2 Mg at 2.79 Å and 4 Sr at 3.62 Å", "Sn1": "4 Ag at 2.79 Å, 4 Mg at 3.29 Å and 4 Sr at 3.82 Å [distorted cuboctahedron]", "Sn2": "5 Ag (1 at 2.71 and 4 at 2.80 Å) and 4 Sr at 3.51 Å"}, "lowest_mixture_of_other_formulas": [{"formula": "SrAgSn", "space_group": "Imm2", "share_of_atoms": 0.3, "formation_energy_eV_per_atom": -0.578, "structure_is_by_analogy": true}, {"formula": "SrAg2Sn2", "space_group": "I4/mmm", "share_of_atoms": 0.25, "formation_energy_eV_per_atom": -0.381, "structure_is_from": "the Materials Project"}, {"formula": "SrMgAgSn2", "space_group": "I-4m2", "share_of_atoms": 0.25, "formation_energy_eV_per_atom": -0.467, "structure_is_from": "OQMD"}, {"formula": "MgAg3", "space_group": "Cmcm", "share_of_atoms": 0.2, "formation_energy_eV_per_atom": -0.13, "structure_is_by_analogy": true}], "energy_above_that_mixture_meV_per_atom": 42}, "structure": {"cell": {"a": 4.66, "c": 11.578}, "sites": [["Sr", "2g", 0, 0.5, 0.2616], ["Mg", "1a", 0, 0, 0], ["Ag", "1c", 0.5, 0.5, 0.5], ["Ag", "1d", 0, 0, 0.5], ["Ag", "2g", 0, 0.5, 0.8673], ["Sn", "1b", 0.5, 0.5, 0], ["Sn", "2g", 0, 0.5, 0.6336]], "relaxed_in": "r²SCAN", "before_relaxation": {"source": "a calculated one from the Alexandria database", "space_group": "P-4m2", "cell": {"a": 4.643, "c": 11.895}, "sites": [["Sr", "2g", 0, 0.5, 0.2591], ["Mg", "1a", 0, 0, 0], ["Ag", "1c", 0.5, 0.5, 0.5], ["Ag", "1d", 0, 0, 0.5], ["Ag", "2g", 0, 0.5, 0.8648], ["Sn", "1b", 0.5, 0.5, 0], ["Sn", "2g", 0, 0.5, 0.6349]]}}, "notes_on_the_results": {"notes": ["No lower state came from starting with parallel spins."]}, "run_times": {"relaxation_and_ground_state": ["The learned potential PET-MAD, first guess at the structure, which DFT may not use (10 atoms): 16 s on 4 vCPUs (AMD EPYC).", "r²SCAN single point, 5 runs (10 atoms): from 13 s (128 k-points, light settings) to 34 s (36 k-points, spin-polarised) on 4 vCPUs (AMD EPYC), summing to 2.2 min.", "r²SCAN relaxation (10 atoms, 144 k-points, 5 steps): 33 s on 4 vCPUs (AMD EPYC).", "r²SCAN single point with band energies (10 atoms, 196 k-points, bands at 101 k-points): 18 s on 16 vCPUs (AMD EPYC).", "r²SCAN single point with density of states (10 atoms, 147 k-points, 1,176-point k-mesh for the density of states): 16 s on 16 vCPUs (AMD EPYC).", "r²SCAN+SOC single point with density of states (10 atoms, 147 k-points, 1,176-point k-mesh for the density of states): 50 s on 16 vCPUs (AMD EPYC).", "Together these used 35 vCPU-minutes."]}}